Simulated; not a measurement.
{"formula": "MgZr4", "space_group": "I4/m", "property": "Bader charges", "method": {"name": "r²SCAN, with Bader's analysis of the density", "program": "our DFT code", "known_error": "In our tests on over 100 crystals, our DFT code's and VASP's mean charges of an element differed by 0.01 e in the median, and by about 0.3 e at most, in perchlorates, where our DFT code's match a calculation with all the electrons."}, "notes": ["A Bader charge is not an oxidation state: in a salt it's usually smaller, and in an alloy it also counts how the atoms share the space.", "Our own script averages the atoms' charges, and gives any maximum of the density on a bond between two like atoms of a non-metal or metalloid to those atoms.", "Electrons between the atoms, as in an electride, count as an atom's unless the density has a maximum there."], "caution": "The crystal's structure or ground state is in some doubt; see the notes after the results.", "values": {"mean_charges_e": {"Mg": 1.37, "Zr": -0.33}, "mean_basin_volumes_Å3": {"Mg": 7.3, "Zr": 26.7}, "electrons_outside_the_atoms_per_formula_unit": 0.06}, "structure": {"cell": {"a": 7.227, "c": 4.385}, "sites": [["Mg", "2a", 0, 0, 0], ["Zr", "8h", 0.1891, 0.3875, 0]], "relaxed_in": "r²SCAN", "starting_structure": "a calculated one from the Alexandria database"}, "ground_state": {"method": "r²SCAN", "program": "our DFT code", "energy_above_hull_meV_per_atom": 66, "magnetic_order": "ferromagnetic", "kind_of_order_is_decided_in_this_method": false}, "notes_on_the_results": {"notes": ["The density has maxima away from the nuclei, whose 0.06 electrons per formula unit belong to no atom.", "The remaining notes are on the crystal's structure and ground state.", "The magnetic order is undecided, since the lowest states are too close to rank with confidence. DFT often gives a metal weak moments that the real one lacks, so this one's may not be real."]}, "run_times": {"this_property": ["Our DFT code, r²SCAN single point with Bader charges (5 atoms, 768 k-points, spin-polarised): 64 s on 4 vCPUs (AMD EPYC)."]}}